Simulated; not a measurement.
{"material": "amorphous B₀.₅Sc₀.₅O₀.₉₁N₀.₃₉ on GaN", "family": "amorphous insulators on GaN and silicon carbide", "design": {"channel": "GaN", "host": "Sc", "guest": "B", "share": 0.5, "nitrogen": 0.3}, "what": "one periodic stack of amorphous B₀.₅Sc₀.₅O₀.₉₁N₀.₃₉ and GaN(0001), with two interfaces", "formula": "Ga120Sc28B28H18N144O57", "method": "Quenched from the melt with the learned potential PET-MAD, and partly relaxed in r²SCAN with the channel's inner planes held. The barriers use this stack's line-up, HSE06 edges for the channel, and dielectric-dependent PBE0 edges for the vibrating glass. The channel is two mirrored halves, whose backs are capped with hydrogen and face each other across a gap.", "check_against_measurements": {"summary": "Barriers for holes were compared with 18 photoemission values from three groups, mostly of simple oxides on GaN. A change of insulator within one group's values was 0.63 eV off, against 1.03 eV for predicting no change, but among the metal oxides alone it was hardly better than predicting no change. Barriers for electrons failed the same check (1.6 eV off, no better than no change), and oxynitrides, the interface's own dipole and the other properties are unchecked.", "properties": {"barrier for holes": {"bar": "missed, with an error in a change of 0.63 eV, where 0.5 was allowed and predicting no change gives 1.03", "least_change_taken_as_resolved": "0.65 eV"}}, "failed": {"barrier for electrons": "an error in a change of 1.63 eV, against a bar of 0.50 and 1.60 for predicting no change"}}, "known_limit": "Against 12 measured cases on GaN and SiC, ten of this method's conduction edges were within about 0.8 eV, as often high as low. MgO's was about 3 eV too low, and that of an oxide of Al and Ti 1.5 eV too high. So a change in the barrier for electrons between insulators was no better than predicting none.", "caveats": ["By our own rule, a cell is partly crystallised if its cations' strongest Bragg peak is over half a perfect crystal's. Glassy ones have 0.15 to 0.4 of it, and some lie between.", "The hybrid's gaps of these glasses can miss those of real films by about 2 eV either way. Silica's is 9.9 eV against a measured 8.9 (Afanas'ev and Stesmans, 2000), and MgO's barriers on GaN are 2.3 eV for holes and 0.1 for electrons, against a measured 1.2 and 2.8 (Supardan and colleagues, 2019)."], "quench_ps": 13.8, "partly_crystallised": false, "strongest_bragg_peak_of_the_cations": 0.124, "barriers_ev": {"electrons": 1.946, "holes": 0.392}, "r2scan_gap_at_one_k_point_ev": 1.892, "largest_force_left_ev_angstrom": 0.105, "structure_from_learned_potential": {"lattice_angstrom": [[9.567, 5.524, 0.0], [-9.567, 5.524, 0.0], [0.0, 0.0, 47.382]], "sites_fractional": [["Ga", 0.9981, 0.4993, 0.5907], ["Ga", 0.171, 0.8382, 0.5943], ["Ga", 0.9961, 0.9955, 0.591], ["Ga", 0.1634, 0.3289, 0.5885], ["Ga", 0.3321, 0.6711, 0.5905], ["Ga", 0.3348, 0.1599, 0.5943], ["Ga", 0.5033, 0.4941, 0.589], ["Ga", 0.658, 0.8241, 0.5906], ["Ga", 0.5094, 0.0049, 0.5943], ["Ga", 0.6793, 0.3398, 0.5948], ["Ga", 0.8345, 0.6686, 0.5888], ["Ga", 0.8309, 0.1645, 0.5922], ["N", 0.1646, 0.6682, 0.579], ["N", 0.339, 0.9982, 0.5795], ["N", 0.1679, 0.1621, 0.5785], ["N", 0.3354, 0.5016, 0.5793], ["N", 0.4973, 0.8339, 0.5776], ["N", 0.5026, 0.3259, 0.5795], ["N", 0.6648, 0.6621, 0.5764], ["N", 0.8281, 0.994, 0.5789], ["N", 0.6699, 0.1725, 0.5786], ["N", 0.8352, 0.5023, 0.5774], ["N", 0.0051, 0.8346, 0.578], ["N", 0.9972, 0.3318, 0.5782], ["Ga", 0.1661, 0.6677, 0.5374], ["Ga", 0.3345, 0.9996, 0.5382], ["Ga", 0.1676, 0.1651, 0.5372], ["Ga", 0.3342, 0.5011, 0.537], ["Ga", 0.4998, 0.8344, 0.537], ["Ga", 0.5006, 0.3306, 0.5378], ["Ga", 0.6666, 0.6666, 0.536], ["Ga", 0.8326, 0.9994, 0.5374], ["Ga", 0.6664, 0.1675, 0.5378], ["Ga", 0.8325, 0.4992, 0.5367], ["Ga", 0.0017, 0.8338, 0.537], ["Ga", 0.9984, 0.3328, 0.5369], ["N", 0.0, 0.5, 0.5238], ["N", 0.1667, 0.8333, 0.5238], ["N", 0.0, 0.0, 0.5238], ["N", 0.1667, 0.3333, 0.5238], ["N", 0.3333, 0.6667, 0.5238], ["N", 0.3333, 0.1667, 0.5238], ["N", 0.5, 0.5, 0.5238], ["N", 0.6667, 0.8333, 0.5238], ["N", 0.5, 0.0, 0.5238], ["N", 0.6667, 0.3333, 0.5238], ["N", 0.8333, 0.6667, 0.5238], ["N", 0.8333, 0.1667, 0.5238], ["Ga", 0.0, 0.5, 0.4825], ["Ga", 0.1667, 0.8333, 0.4825], ["Ga", 0.0, 0.0, 0.4825], ["Ga", 0.1667, 0.3333, 0.4825], ["Ga", 0.3333, 0.6667, 0.4825], ["Ga", 0.3333, 0.1667, 0.4825], ["Ga", 0.5, 0.5, 0.4825], ["Ga", 0.6667, 0.8333, 0.4825], ["Ga", 0.5, 0.0, 0.4825], ["Ga", 0.6667, 0.3333, 0.4825], ["Ga", 0.8333, 0.6667, 0.4825], ["Ga", 0.8333, 0.1667, 0.4825], ["N", 0.1667, 0.6667, 0.469], ["N", 0.3333, 1.0, 0.469], ["N", 0.1667, 0.1667, 0.469], ["N", 0.3333, 0.5, 0.469], ["N", 0.5, 0.8333, 0.469], ["N", 0.5, 0.3333, 0.469], ["N", 0.6667, 0.6667, 0.469], ["N", 0.8333, 1.0, 0.469], ["N", 0.6667, 0.1667, 0.469], ["N", 0.8333, 0.5, 0.469], ["N", 0.0, 0.8333, 0.469], ["N", 1.0, 0.3333, 0.469], ["Ga", 0.1667, 0.6667, 0.4277], ["Ga", 0.3333, 1.0, 0.4277], ["Ga", 0.1667, 0.1667, 0.4277], ["Ga", 0.3333, 0.5, 0.4277], ["Ga", 0.5, 0.8333, 0.4277], ["Ga", 0.5, 0.3333, 0.4277], ["Ga", 0.6667, 0.6667, 0.4277], ["Ga", 0.8333, 1.0, 0.4277], ["Ga", 0.6667, 0.1667, 0.4277], ["Ga", 0.8333, 0.5, 0.4277], ["Ga", 0.0, 0.8333, 0.4277], ["Ga", 1.0, 0.3333, 0.4277], ["N", 0.0, 0.5, 0.4142], ["N", 0.1667, 0.8333, 0.4142], ["N", 0.0, 0.0, 0.4142], ["N", 0.1667, 0.3333, 0.4142], ["N", 0.3333, 0.6667, 0.4142], ["N", 0.3333, 0.1667, 0.4142], ["N", 0.5, 0.5, 0.4142], ["N", 0.6667, 0.8333, 0.4142], ["N", 0.5, 0.0, 0.4142], ["N", 0.6667, 0.3333, 0.4142], ["N", 0.8333, 0.6667, 0.4142], ["N", 0.8333, 0.1667, 0.4142], ["Ga", 0.0, 0.5, 0.3729], ["Ga", 0.1667, 0.8333, 0.3729], ["Ga", 0.0, 0.0, 0.3729], ["Ga", 0.1667, 0.3333, 0.3729], ["Ga", 0.3333, 0.6667, 0.3729], ["Ga", 0.3333, 0.1667, 0.3729], ["Ga", 0.5, 0.5, 0.3729], ["Ga", 0.6667, 0.8333, 0.3729], ["Ga", 0.5, 0.0, 0.3729], ["Ga", 0.6667, 0.3333, 0.3729], ["Ga", 0.8333, 0.6667, 0.3729], ["Ga", 0.8333, 0.1667, 0.3729], ["N", 0.1667, 0.6667, 0.3594], ["N", 0.3333, 1.0, 0.3594], ["N", 0.1667, 0.1667, 0.3594], ["N", 0.3333, 0.5, 0.3594], ["N", 0.5, 0.8333, 0.3594], ["N", 0.5, 0.3333, 0.3594], ["N", 0.6667, 0.6667, 0.3594], ["N", 0.8333, 1.0, 0.3594], ["N", 0.6667, 0.1667, 0.3594], ["N", 0.8333, 0.5, 0.3594], ["N", 0.0, 0.8333, 0.3594], ["N", 1.0, 0.3333, 0.3594], ["H", 0.3333, 1.0, 0.3379], ["H", 0.1667, 0.1667, 0.3379], ["H", 0.3333, 0.5, 0.3379], ["H", 0.5, 0.8333, 0.3379], ["H", 0.6667, 0.6667, 0.3379], ["H", 0.6667, 0.1667, 0.3379], ["H", 0.8333, 0.5, 0.3379], ["H", 0.0, 0.8333, 0.3379], ["H", 1.0, 0.3333, 0.3379], ["Ga", 0.0188, 0.499, 0.9988], ["Ga", 0.1668, 0.828, 0.0032], ["Ga", 0.0066, 0.9977, 0.0039], ["Ga", 0.1661, 0.3331, 0.0015], ["Ga", 0.3421, 0.6715, 0.9945], ["Ga", 0.3344, 0.1678, 0.0007], ["Ga", 0.4999, 0.5, 0.0007], ["Ga", 0.6656, 0.8275, 0.0006], ["Ga", 0.4968, 0.9973, 0.998], ["Ga", 0.6666, 0.3274, 0.9992], ["Ga", 0.8339, 0.6658, 0.0024], ["Ga", 0.8294, 0.1653, 0.9961], ["N", 0.178, 0.6695, 0.014], ["N", 0.3321, 0.0003, 0.0129], ["N", 0.1702, 0.1679, 0.0149], ["N", 0.3346, 0.5047, 0.0131], ["N", 0.5033, 0.8362, 0.0132], ["N", 0.5035, 0.3333, 0.0134], ["N", 0.6672, 0.6605, 0.0146], ["N", 0.8365, 0.9996, 0.012], ["N", 0.6626, 0.161, 0.0131], ["N", 0.8408, 0.4978, 0.01], ["N", 0.9992, 0.827, 0.0165], ["N", 0.9956, 0.3246, 0.0138], ["Ga", 0.1691, 0.6664, 0.0547], ["Ga", 0.3342, 0.0006, 0.0548], ["Ga", 0.1678, 0.1677, 0.0557], ["Ga", 0.3335, 0.5023, 0.0543], ["Ga", 0.4993, 0.8333, 0.0541], ["Ga", 0.501, 0.3337, 0.0547], ["Ga", 0.6663, 0.6659, 0.0556], ["Ga", 0.833, 0.0009, 0.0541], ["Ga", 0.6661, 0.165, 0.0541], ["Ga", 0.8347, 0.4989, 0.0539], ["Ga", 0.0, 0.8324, 0.0567], ["Ga", 0.9986, 0.3313, 0.0546], ["N", 0.0, 0.5, 0.0683], ["N", 0.1667, 0.8333, 0.0683], ["N", 0.0, 0.0, 0.0683], ["N", 0.1667, 0.3333, 0.0683], ["N", 0.3333, 0.6667, 0.0683], ["N", 0.3333, 0.1667, 0.0683], ["N", 0.5, 0.5, 0.0683], ["N", 0.6667, 0.8333, 0.0683], ["N", 0.5, 0.0, 0.0683], ["N", 0.6667, 0.3333, 0.0683], ["N", 0.8333, 0.6667, 0.0683], ["N", 0.8333, 0.1667, 0.0683], ["Ga", 0.0, 0.5, 0.1096], ["Ga", 0.1667, 0.8333, 0.1096], ["Ga", 0.0, 0.0, 0.1096], ["Ga", 0.1667, 0.3333, 0.1096], ["Ga", 0.3333, 0.6667, 0.1096], ["Ga", 0.3333, 0.1667, 0.1096], ["Ga", 0.5, 0.5, 0.1096], ["Ga", 0.6667, 0.8333, 0.1096], ["Ga", 0.5, 0.0, 0.1096], ["Ga", 0.6667, 0.3333, 0.1096], ["Ga", 0.8333, 0.6667, 0.1096], ["Ga", 0.8333, 0.1667, 0.1096], ["N", 0.1667, 0.6667, 0.1231], ["N", 0.3333, 1.0, 0.1231], ["N", 0.1667, 0.1667, 0.1231], ["N", 0.3333, 0.5, 0.1231], ["N", 0.5, 0.8333, 0.1231], ["N", 0.5, 0.3333, 0.1231], ["N", 0.6667, 0.6667, 0.1231], ["N", 0.8333, 1.0, 0.1231], ["N", 0.6667, 0.1667, 0.1231], ["N", 0.8333, 0.5, 0.1231], ["N", 0.0, 0.8333, 0.1231], ["N", 1.0, 0.3333, 0.1231], ["Ga", 0.1667, 0.6667, 0.1644], ["Ga", 0.3333, 1.0, 0.1644], ["Ga", 0.1667, 0.1667, 0.1644], ["Ga", 0.3333, 0.5, 0.1644], ["Ga", 0.5, 0.8333, 0.1644], ["Ga", 0.5, 0.3333, 0.1644], ["Ga", 0.6667, 0.6667, 0.1644], ["Ga", 0.8333, 1.0, 0.1644], ["Ga", 0.6667, 0.1667, 0.1644], ["Ga", 0.8333, 0.5, 0.1644], ["Ga", 0.0, 0.8333, 0.1644], ["Ga", 1.0, 0.3333, 0.1644], ["N", 0.0, 0.5, 0.1779], ["N", 0.1667, 0.8333, 0.1779], ["N", 0.0, 0.0, 0.1779], ["N", 0.1667, 0.3333, 0.1779], ["N", 0.3333, 0.6667, 0.1779], ["N", 0.3333, 0.1667, 0.1779], ["N", 0.5, 0.5, 0.1779], ["N", 0.6667, 0.8333, 0.1779], ["N", 0.5, 0.0, 0.1779], ["N", 0.6667, 0.3333, 0.1779], ["N", 0.8333, 0.6667, 0.1779], ["N", 0.8333, 0.1667, 0.1779], ["Ga", 0.0, 0.5, 0.2193], ["Ga", 0.1667, 0.8333, 0.2193], ["Ga", 0.0, 0.0, 0.2193], ["Ga", 0.1667, 0.3333, 0.2193], ["Ga", 0.3333, 0.6667, 0.2193], ["Ga", 0.3333, 0.1667, 0.2193], ["Ga", 0.5, 0.5, 0.2193], ["Ga", 0.6667, 0.8333, 0.2193], ["Ga", 0.5, 0.0, 0.2193], ["Ga", 0.6667, 0.3333, 0.2193], ["Ga", 0.8333, 0.6667, 0.2193], ["Ga", 0.8333, 0.1667, 0.2193], ["N", 0.1667, 0.6667, 0.2328], ["N", 0.3333, 1.0, 0.2328], ["N", 0.1667, 0.1667, 0.2328], ["N", 0.3333, 0.5, 0.2328], ["N", 0.5, 0.8333, 0.2328], ["N", 0.5, 0.3333, 0.2328], ["N", 0.6667, 0.6667, 0.2328], ["N", 0.8333, 1.0, 0.2328], ["N", 0.6667, 0.1667, 0.2328], ["N", 0.8333, 0.5, 0.2328], ["N", 0.0, 0.8333, 0.2328], ["N", 1.0, 0.3333, 0.2328], ["H", 0.3333, 1.0, 0.2543], ["H", 0.1667, 0.1667, 0.2543], ["H", 0.3333, 0.5, 0.2543], ["H", 0.5, 0.8333, 0.2543], ["H", 0.6667, 0.6667, 0.2543], ["H", 0.6667, 0.1667, 0.2543], ["H", 0.8333, 0.5, 0.2543], ["H", 0.0, 0.8333, 0.2543], ["H", 1.0, 0.3333, 0.2543], ["O", 0.4241, 0.5163, 0.8296], ["O", 0.8192, 0.1481, 0.6307], ["N", 0.6441, 0.7171, 0.7248], ["N", 0.4047, 0.0686, 0.8052], ["B", 0.3639, 0.0015, 0.7784], ["N", 0.9362, 0.6186, 0.7216], ["Sc", 0.9173, 0.952, 0.8405], ["N", 0.1893, 0.3202, 0.9601], ["O", 0.4527, 0.4691, 0.9624], ["Sc", 0.7435, 0.9133, 0.702], ["B", 0.699, 0.2118, 0.9468], ["Sc", 0.9151, 0.1871, 0.7586], ["N", 0.0857, 0.1551, 0.7546], ["N", 0.324, 0.1408, 0.6355], ["B", 0.335, 0.3463, 0.9598], ["Sc", 0.4128, 0.5028, 0.8721], ["B", 0.7082, 0.7491, 0.7539], ["Sc", 0.1797, 0.5545, 0.7363], ["B", 0.2143, 0.0369, 0.8852], ["N", 0.189, 0.3711, 0.7218], ["O", 0.6971, 0.8102, 0.8396], ["O", 0.8755, 0.7591, 0.9625], ["B", 0.1134, 0.4515, 0.7868], ["O", 0.2769, 0.0297, 0.7615], ["N", 0.8547, 0.9915, 0.8799], ["B", 0.1571, 0.3134, 0.6942], ["N", 0.0461, 0.1983, 0.9046], ["B", 0.811, 0.8475, 0.953], ["O", 0.9835, 0.5892, 0.9101], ["O", 0.3313, 0.7993, 0.6818], ["Sc", 0.1438, 0.6475, 0.933], ["O", 0.4346, 0.9873, 0.9589], ["B", 0.2373, 0.9998, 0.6471], ["O", 0.0204, 0.4, 0.7646], ["N", 0.025, 0.2075, 0.6832], ["O", 0.5628, 0.9291, 0.8461], ["O", 0.6368, 0.2835, 0.9604], ["Sc", 0.0401, 0.962, 0.7676], ["O", 0.8218, 0.6961, 0.6268], ["N", 0.4213, 0.7566, 0.9562], ["N", 0.5326, 0.8623, 0.7137], ["B", 0.1497, 0.4215, 0.9498], ["Sc", 0.4283, 0.2461, 0.7657], ["O", 0.3352, 0.2735, 0.8361], ["O", 0.1744, 0.7309, 0.7408], ["Sc", 0.3782, 0.8403, 0.875], ["O", 0.5871, 0.4634, 0.6849], ["O", 0.4933, 0.4639, 0.6297], ["N", 0.3266, 0.2535, 0.7287], ["O", 0.3026, 0.6566, 0.6315], ["B", 1.0, 0.2581, 0.8192], ["Sc", 0.4177, 0.4689, 0.7084], ["B", 0.1978, 0.2544, 0.7371], ["O", 0.1578, 0.4449, 0.9203], ["O", 0.0698, 0.8709, 0.7307], ["O", 0.3241, 0.8361, 0.9185], ["N", 0.1174, 0.5102, 0.9652], ["B", 0.0626, 0.7395, 0.7321], ["Sc", 0.5269, 0.321, 0.6521], ["O", 0.9826, 0.5165, 0.6302], ["O", 0.5816, 0.241, 0.7484], ["O", 0.6414, 0.1684, 0.92], ["O", 0.1663, 0.3287, 0.6272], ["Sc", 0.7675, 0.6173, 0.7045], ["B", 0.6957, 0.0488, 0.6417], ["B", 0.6287, 0.4771, 0.8954], ["B", 0.3964, 0.8655, 0.9442], ["B", 0.8579, 0.488, 0.6447], ["O", 0.9198, 0.4492, 0.869], ["O", 0.4477, 0.691, 0.8776], ["O", 0.8085, 0.7858, 0.6795], ["B", 0.9166, 0.1798, 0.6999], ["O", 0.5926, 0.7516, 0.6265], ["N", 0.9002, 0.9715, 0.9396], ["N", 0.0955, 0.0358, 0.871], ["O", 0.502, 0.3628, 0.9025], ["O", 0.4397, 0.9439, 0.7671], ["B", 0.129, 0.3426, 0.8992], ["N", 0.0709, 0.3947, 0.8153], ["O", 0.244, 0.5545, 0.7804], ["O", 0.2541, 0.0843, 0.9126], ["N", 0.7176, 0.3899, 0.6349], ["O", 0.7209, 0.0999, 0.7756], ["N", 0.173, 0.857, 0.6356], ["B", 0.5957, 0.8394, 0.8313], ["B", 0.5637, 0.8019, 0.9459], ["B", 0.0229, 0.8321, 0.9627], ["O", 0.748, 0.4724, 0.8949], ["O", 0.096, 0.763, 0.9633], ["O", 0.4244, 0.0079, 0.7095], ["B", 0.8846, 0.5046, 0.891], ["O", 0.0837, 0.5506, 0.6933], ["Sc", 0.9699, 0.8224, 0.6527], ["O", 0.3382, 0.219, 0.9606], ["Sc", 0.3355, 0.496, 0.6428], ["N", 0.799, 0.1782, 0.9575], ["O", 0.2976, 0.9994, 0.8695], ["Sc", 0.8089, 0.0743, 0.9207], ["O", 0.2175, 0.7083, 0.8559], ["O", 0.3996, 0.622, 0.7352], ["O", 0.1746, 0.0031, 0.674], ["O", 0.9969, 0.9923, 0.6305], ["O", 0.0615, 0.9598, 0.8105], ["O", 0.5321, 0.8024, 0.8052], ["N", 0.8968, 0.579, 0.6705], ["Sc", 0.1038, 0.5113, 0.8537], ["Sc", 0.5581, 0.0063, 0.803], ["Sc", 0.1551, 0.6723, 0.6559], ["N", 0.5541, 0.9971, 0.6322], ["Sc", 0.6617, 0.7988, 0.8844], ["O", 0.8331, 0.8712, 0.7567], ["B", 0.5191, 0.7342, 0.7246], ["O", 0.6377, 0.6546, 0.7742], ["O", 0.612, 0.8753, 0.9197], ["O", 0.7025, 0.9724, 0.6655], ["B", 0.4203, 0.8849, 0.7024], ["Sc", 0.2514, 0.0645, 0.8323], ["O", 0.9303, 0.1271, 0.8205], ["N", 0.6673, 0.79, 0.9618], ["Sc", 0.4932, 0.8173, 0.6548], ["O", 0.4675, 0.6203, 0.6737], ["B", 0.0018, 0.0774, 0.8851], ["B", 0.3847, 0.3834, 0.8187], ["Sc", 0.473, 0.1964, 0.9276], ["Sc", 0.6009, 0.0814, 0.7396], ["Sc", 0.1343, 0.1646, 0.6497], ["B", 0.9705, 0.5725, 0.6958], ["N", 0.8148, 0.1337, 0.7185], ["O", 0.1921, 0.4052, 0.8739], ["O", 0.2728, 0.3495, 0.6761], ["O", 0.6229, 0.5951, 0.8867], ["O", 0.0951, 0.9716, 0.9696], ["Sc", 0.6493, 0.6443, 0.6505], ["Sc", 0.1144, 0.1141, 0.9382], ["Sc", 0.259, 0.0388, 0.7164], ["Sc", 0.4518, 0.6046, 0.7887], ["O", 0.4024, 0.3867, 0.7899]]}, "structure_after_r2scan": {"lattice_angstrom": [[9.567, 5.524, 0.0], [-9.567, 5.524, 0.0], [0.0, 0.0, 47.382]], "sites_fractional": [["Ga", 0.9949, 0.501, 0.5915], ["Ga", 0.1677, 0.8396, 0.5948], ["Ga", 0.9938, 0.9976, 0.5914], ["Ga", 0.161, 0.3296, 0.5888], ["Ga", 0.3294, 0.6721, 0.5911], ["Ga", 0.3313, 0.1611, 0.595], ["Ga", 0.4999, 0.4951, 0.5897], ["Ga", 0.6553, 0.8251, 0.5911], ["Ga", 0.507, 0.0061, 0.5946], ["Ga", 0.6759, 0.3409, 0.595], ["Ga", 0.8315, 0.6703, 0.5895], ["Ga", 0.8282, 0.1652, 0.5928], ["N", 0.1619, 0.6693, 0.5793], ["N", 0.3361, 0.9995, 0.5798], ["N", 0.1655, 0.1633, 0.5785], ["N", 0.3327, 0.5027, 0.5793], ["N", 0.4948, 0.8345, 0.5778], ["N", 0.4996, 0.3274, 0.5798], ["N", 0.6616, 0.6628, 0.5768], ["N", 0.8256, 0.9952, 0.5791], ["N", 0.6682, 0.1738, 0.5787], ["N", 0.8328, 0.5042, 0.5776], ["N", 0.0019, 0.8359, 0.5783], ["N", 0.9948, 0.3334, 0.5786], ["Ga", 0.1657, 0.6679, 0.5377], ["Ga", 0.3343, 0.9998, 0.5386], ["Ga", 0.1674, 0.1652, 0.5374], ["Ga", 0.3339, 0.5013, 0.5372], ["Ga", 0.4994, 0.8345, 0.5372], ["Ga", 0.5003, 0.3308, 0.5381], ["Ga", 0.6663, 0.6666, 0.5364], ["Ga", 0.8322, 0.9995, 0.5376], ["Ga", 0.6662, 0.1677, 0.538], ["Ga", 0.8323, 0.4996, 0.5371], ["Ga", 0.0014, 0.834, 0.5374], ["Ga", 0.998, 0.333, 0.5373], ["N", 0.0, 0.5, 0.5238], ["N", 0.1667, 0.8333, 0.5238], ["N", 0.0, 0.0, 0.5238], ["N", 0.1667, 0.3333, 0.5238], ["N", 0.3333, 0.6667, 0.5238], ["N", 0.3333, 0.1667, 0.5238], ["N", 0.5, 0.5, 0.5238], ["N", 0.6667, 0.8333, 0.5238], ["N", 0.5, 0.0, 0.5238], ["N", 0.6667, 0.3333, 0.5238], ["N", 0.8333, 0.6667, 0.5238], ["N", 0.8333, 0.1667, 0.5238], ["Ga", 0.0, 0.5, 0.4825], ["Ga", 0.1667, 0.8333, 0.4825], ["Ga", 0.0, 0.0, 0.4825], ["Ga", 0.1667, 0.3333, 0.4825], ["Ga", 0.3333, 0.6667, 0.4825], ["Ga", 0.3333, 0.1667, 0.4825], ["Ga", 0.5, 0.5, 0.4825], ["Ga", 0.6667, 0.8333, 0.4825], ["Ga", 0.5, 0.0, 0.4825], ["Ga", 0.6667, 0.3333, 0.4825], ["Ga", 0.8333, 0.6667, 0.4825], ["Ga", 0.8333, 0.1667, 0.4825], ["N", 0.1667, 0.6667, 0.469], ["N", 0.3333, 1.0, 0.469], ["N", 0.1667, 0.1667, 0.469], ["N", 0.3333, 0.5, 0.469], ["N", 0.5, 0.8333, 0.469], ["N", 0.5, 0.3333, 0.469], ["N", 0.6667, 0.6667, 0.469], ["N", 0.8333, 1.0, 0.469], ["N", 0.6667, 0.1667, 0.469], ["N", 0.8333, 0.5, 0.469], ["N", 0.0, 0.8333, 0.469], ["N", 1.0, 0.3333, 0.469], ["Ga", 0.1667, 0.6667, 0.4277], ["Ga", 0.3333, 1.0, 0.4277], ["Ga", 0.1667, 0.1667, 0.4277], ["Ga", 0.3333, 0.5, 0.4277], ["Ga", 0.5, 0.8333, 0.4277], ["Ga", 0.5, 0.3333, 0.4277], ["Ga", 0.6667, 0.6667, 0.4277], ["Ga", 0.8333, 1.0, 0.4277], ["Ga", 0.6667, 0.1667, 0.4277], ["Ga", 0.8333, 0.5, 0.4277], ["Ga", 0.0, 0.8333, 0.4277], ["Ga", 1.0, 0.3333, 0.4277], ["N", 0.0, 0.5, 0.4142], ["N", 0.1667, 0.8333, 0.4142], ["N", 0.0, 0.0, 0.4142], ["N", 0.1667, 0.3333, 0.4142], ["N", 0.3333, 0.6667, 0.4142], ["N", 0.3333, 0.1667, 0.4142], ["N", 0.5, 0.5, 0.4142], ["N", 0.6667, 0.8333, 0.4142], ["N", 0.5, 0.0, 0.4142], ["N", 0.6667, 0.3333, 0.4142], ["N", 0.8333, 0.6667, 0.4142], ["N", 0.8333, 0.1667, 0.4142], ["Ga", 0.0, 0.5, 0.3729], ["Ga", 0.1667, 0.8333, 0.3729], ["Ga", 0.0, 0.0, 0.3729], ["Ga", 0.1667, 0.3333, 0.3729], ["Ga", 0.3333, 0.6667, 0.3729], ["Ga", 0.3333, 0.1667, 0.3729], ["Ga", 0.5, 0.5, 0.3729], ["Ga", 0.6667, 0.8333, 0.3729], ["Ga", 0.5, 0.0, 0.3729], ["Ga", 0.6667, 0.3333, 0.3729], ["Ga", 0.8333, 0.6667, 0.3729], ["Ga", 0.8333, 0.1667, 0.3729], ["N", 0.1667, 0.6667, 0.3594], ["N", 0.3333, 1.0, 0.3594], ["N", 0.1667, 0.1667, 0.3594], ["N", 0.3333, 0.5, 0.3594], ["N", 0.5, 0.8333, 0.3594], ["N", 0.5, 0.3333, 0.3594], ["N", 0.6667, 0.6667, 0.3594], ["N", 0.8333, 1.0, 0.3594], ["N", 0.6667, 0.1667, 0.3594], ["N", 0.8333, 0.5, 0.3594], ["N", 0.0, 0.8333, 0.3594], ["N", 1.0, 0.3333, 0.3594], ["H", 0.3333, 1.0, 0.3379], ["H", 0.1667, 0.1667, 0.3379], ["H", 0.3333, 0.5, 0.3379], ["H", 0.5, 0.8333, 0.3379], ["H", 0.6667, 0.6667, 0.3379], ["H", 0.6667, 0.1667, 0.3379], ["H", 0.8333, 0.5, 0.3379], ["H", 0.0, 0.8333, 0.3379], ["H", 1.0, 0.3333, 0.3379], ["Ga", 0.0173, 0.4994, 0.9981], ["Ga", 0.1661, 0.8292, 0.0023], ["Ga", 0.0069, 0.9994, 0.0031], ["Ga", 0.1669, 0.3348, 0.0016], ["Ga", 0.3445, 0.6762, 0.9949], ["Ga", 0.3347, 0.1691, 0.0006], ["Ga", 0.5007, 0.5022, 0.0006], ["Ga", 0.6664, 0.8302, 0.0009], ["Ga", 0.4972, 0.9997, 0.9982], ["Ga", 0.6666, 0.3287, 0.9993], ["Ga", 0.8338, 0.6674, 0.0019], ["Ga", 0.8302, 0.1677, 0.9968], ["N", 0.1776, 0.6709, 0.0135], ["N", 0.3315, 0.001, 0.0128], ["N", 0.1704, 0.169, 0.0147], ["N", 0.3353, 0.5075, 0.0131], ["N", 0.5046, 0.839, 0.0135], ["N", 0.5035, 0.3348, 0.0135], ["N", 0.6678, 0.6624, 0.0146], ["N", 0.8376, 0.0013, 0.0123], ["N", 0.6624, 0.1627, 0.0136], ["N", 0.8408, 0.4996, 0.01], ["N", 0.9998, 0.8287, 0.0161], ["N", 0.9977, 0.3275, 0.014], ["Ga", 0.1692, 0.6667, 0.0544], ["Ga", 0.334, 0.0005, 0.0546], ["Ga", 0.1676, 0.1677, 0.0556], ["Ga", 0.3336, 0.5026, 0.0542], ["Ga", 0.4995, 0.8339, 0.0543], ["Ga", 0.501, 0.3339, 0.0546], ["Ga", 0.6664, 0.6659, 0.0555], ["Ga", 0.8333, 0.0012, 0.0541], ["Ga", 0.6659, 0.1652, 0.0543], ["Ga", 0.8348, 0.4993, 0.0537], ["Ga", 0.0001, 0.8326, 0.0564], ["Ga", 0.9988, 0.3318, 0.0546], ["N", 0.0, 0.5, 0.0683], ["N", 0.1667, 0.8333, 0.0683], ["N", 0.0, 0.0, 0.0683], ["N", 0.1667, 0.3333, 0.0683], ["N", 0.3333, 0.6667, 0.0683], ["N", 0.3333, 0.1667, 0.0683], ["N", 0.5, 0.5, 0.0683], ["N", 0.6667, 0.8333, 0.0683], ["N", 0.5, 0.0, 0.0683], ["N", 0.6667, 0.3333, 0.0683], ["N", 0.8333, 0.6667, 0.0683], ["N", 0.8333, 0.1667, 0.0683], ["Ga", 0.0, 0.5, 0.1096], ["Ga", 0.1667, 0.8333, 0.1096], ["Ga", 0.0, 0.0, 0.1096], ["Ga", 0.1667, 0.3333, 0.1096], ["Ga", 0.3333, 0.6667, 0.1096], ["Ga", 0.3333, 0.1667, 0.1096], ["Ga", 0.5, 0.5, 0.1096], ["Ga", 0.6667, 0.8333, 0.1096], ["Ga", 0.5, 0.0, 0.1096], ["Ga", 0.6667, 0.3333, 0.1096], ["Ga", 0.8333, 0.6667, 0.1096], ["Ga", 0.8333, 0.1667, 0.1096], ["N", 0.1667, 0.6667, 0.1231], ["N", 0.3333, 1.0, 0.1231], ["N", 0.1667, 0.1667, 0.1231], ["N", 0.3333, 0.5, 0.1231], ["N", 0.5, 0.8333, 0.1231], ["N", 0.5, 0.3333, 0.1231], ["N", 0.6667, 0.6667, 0.1231], ["N", 0.8333, 1.0, 0.1231], ["N", 0.6667, 0.1667, 0.1231], ["N", 0.8333, 0.5, 0.1231], ["N", 0.0, 0.8333, 0.1231], ["N", 1.0, 0.3333, 0.1231], ["Ga", 0.1667, 0.6667, 0.1644], ["Ga", 0.3333, 1.0, 0.1644], ["Ga", 0.1667, 0.1667, 0.1644], ["Ga", 0.3333, 0.5, 0.1644], ["Ga", 0.5, 0.8333, 0.1644], ["Ga", 0.5, 0.3333, 0.1644], ["Ga", 0.6667, 0.6667, 0.1644], ["Ga", 0.8333, 1.0, 0.1644], ["Ga", 0.6667, 0.1667, 0.1644], ["Ga", 0.8333, 0.5, 0.1644], ["Ga", 0.0, 0.8333, 0.1644], ["Ga", 1.0, 0.3333, 0.1644], ["N", 0.0, 0.5, 0.1779], ["N", 0.1667, 0.8333, 0.1779], ["N", 0.0, 0.0, 0.1779], ["N", 0.1667, 0.3333, 0.1779], ["N", 0.3333, 0.6667, 0.1779], ["N", 0.3333, 0.1667, 0.1779], ["N", 0.5, 0.5, 0.1779], ["N", 0.6667, 0.8333, 0.1779], ["N", 0.5, 0.0, 0.1779], ["N", 0.6667, 0.3333, 0.1779], ["N", 0.8333, 0.6667, 0.1779], ["N", 0.8333, 0.1667, 0.1779], ["Ga", 0.0, 0.5, 0.2193], ["Ga", 0.1667, 0.8333, 0.2193], ["Ga", 0.0, 0.0, 0.2193], ["Ga", 0.1667, 0.3333, 0.2193], ["Ga", 0.3333, 0.6667, 0.2193], ["Ga", 0.3333, 0.1667, 0.2193], ["Ga", 0.5, 0.5, 0.2193], ["Ga", 0.6667, 0.8333, 0.2193], ["Ga", 0.5, 0.0, 0.2193], ["Ga", 0.6667, 0.3333, 0.2193], ["Ga", 0.8333, 0.6667, 0.2193], ["Ga", 0.8333, 0.1667, 0.2193], ["N", 0.1667, 0.6667, 0.2328], ["N", 0.3333, 1.0, 0.2328], ["N", 0.1667, 0.1667, 0.2328], ["N", 0.3333, 0.5, 0.2328], ["N", 0.5, 0.8333, 0.2328], ["N", 0.5, 0.3333, 0.2328], ["N", 0.6667, 0.6667, 0.2328], ["N", 0.8333, 1.0, 0.2328], ["N", 0.6667, 0.1667, 0.2328], ["N", 0.8333, 0.5, 0.2328], ["N", 0.0, 0.8333, 0.2328], ["N", 1.0, 0.3333, 0.2328], ["H", 0.3333, 1.0, 0.2543], ["H", 0.1667, 0.1667, 0.2543], ["H", 0.3333, 0.5, 0.2543], ["H", 0.5, 0.8333, 0.2543], ["H", 0.6667, 0.6667, 0.2543], ["H", 0.6667, 0.1667, 0.2543], ["H", 0.8333, 0.5, 0.2543], ["H", 0.0, 0.8333, 0.2543], ["H", 1.0, 0.3333, 0.2543], ["O", 0.4062, 0.5357, 0.8274], ["O", 0.8159, 0.1487, 0.6311], ["N", 0.6271, 0.7137, 0.7252], ["N", 0.3873, 0.0858, 0.8045], ["B", 0.3462, 0.01, 0.7786], ["N", 0.9273, 0.6226, 0.7217], ["Sc", 0.9021, 0.9683, 0.8403], ["N", 0.1917, 0.3255, 0.9606], ["O", 0.4546, 0.4716, 0.9625], ["Sc", 0.7362, 0.9166, 0.7043], ["B", 0.7021, 0.216, 0.9474], ["Sc", 0.9006, 0.1944, 0.7592], ["N", 0.0772, 0.1671, 0.7564], ["N", 0.3178, 0.1439, 0.636], ["B", 0.3364, 0.3493, 0.96], ["Sc", 0.3829, 0.5252, 0.869], ["B", 0.698, 0.7724, 0.7533], ["Sc", 0.165, 0.5594, 0.7376], ["B", 0.2114, 0.0509, 0.8847], ["N", 0.1785, 0.3794, 0.7225], ["O", 0.6812, 0.8336, 0.8406], ["O", 0.874, 0.7626, 0.9627], ["B", 0.0938, 0.4667, 0.7888], ["O", 0.2554, 0.0321, 0.7616], ["N", 0.8501, 0.9926, 0.8817], ["B", 0.1451, 0.32, 0.6951], ["N", 0.0422, 0.2088, 0.9049], ["B", 0.8095, 0.8523, 0.9537], ["O", 0.9957, 0.5717, 0.9025], ["O", 0.3248, 0.8054, 0.6818], ["Sc", 0.1426, 0.6449, 0.9312], ["O", 0.4363, 0.9906, 0.959], ["B", 0.2307, 0.0034, 0.6475], ["O", 0.0054, 0.4071, 0.7658], ["N", 0.0138, 0.2128, 0.6843], ["O", 0.5505, 0.9573, 0.8465], ["O", 0.6367, 0.2847, 0.9608], ["Sc", 0.0272, 0.9728, 0.7672], ["O", 0.8162, 0.7008, 0.6272], ["N", 0.4168, 0.7574, 0.9561], ["N", 0.521, 0.8659, 0.7146], ["B", 0.1523, 0.4256, 0.9498], ["Sc", 0.4102, 0.2517, 0.7673], ["O", 0.3168, 0.2919, 0.8329], ["O", 0.1688, 0.7442, 0.7387], ["Sc", 0.3648, 0.8604, 0.8734], ["O", 0.5777, 0.4661, 0.6854], ["O", 0.4877, 0.4671, 0.6302], ["N", 0.312, 0.2567, 0.729], ["O", 0.2966, 0.6581, 0.6318], ["B", 0.9809, 0.2802, 0.8218], ["Sc", 0.407, 0.4743, 0.7095], ["B", 0.1865, 0.2621, 0.7381], ["O", 0.1767, 0.4572, 0.9205], ["O", 0.0514, 0.8748, 0.7305], ["O", 0.321, 0.8418, 0.9187], ["N", 0.1043, 0.5059, 0.9636], ["B", 0.0519, 0.7466, 0.7316], ["Sc", 0.5219, 0.3246, 0.6531], ["O", 0.9772, 0.5234, 0.6305], ["O", 0.5617, 0.2466, 0.7491], ["O", 0.6485, 0.1727, 0.9203], ["O", 0.1644, 0.3285, 0.6273], ["Sc", 0.7568, 0.6211, 0.7055], ["B", 0.6915, 0.0514, 0.6425], ["B", 0.6224, 0.4924, 0.8981], ["B", 0.3942, 0.8685, 0.9441], ["B", 0.8507, 0.4921, 0.6449], ["O", 0.8631, 0.4814, 0.8621], ["O", 0.4412, 0.7167, 0.8758], ["O", 0.8002, 0.7896, 0.6804], ["B", 0.9034, 0.1874, 0.7004], ["O", 0.5865, 0.7543, 0.6269], ["N", 0.8998, 0.9793, 0.9416], ["N", 0.0925, 0.0502, 0.871], ["O", 0.5232, 0.3616, 0.9058], ["O", 0.4254, 0.9553, 0.768], ["B", 0.122, 0.3535, 0.899], ["N", 0.0464, 0.4167, 0.8174], ["O", 0.2248, 0.5695, 0.782], ["O", 0.2511, 0.0918, 0.9124], ["N", 0.7109, 0.3933, 0.6349], ["O", 0.7072, 0.1113, 0.7763], ["N", 0.1658, 0.8602, 0.6358], ["B", 0.5771, 0.8605, 0.8326], ["B", 0.5612, 0.8041, 0.9464], ["B", 0.0214, 0.833, 0.962], ["O", 0.7642, 0.5422, 0.9016], ["O", 0.0902, 0.7594, 0.9619], ["O", 0.4128, 0.0124, 0.7099], ["B", 0.8679, 0.5282, 0.8885], ["O", 0.0751, 0.555, 0.6934], ["Sc", 0.9629, 0.8275, 0.6536], ["O", 0.3382, 0.2213, 0.9609], ["Sc", 0.3291, 0.4976, 0.6439], ["N", 0.7998, 0.1818, 0.9587], ["O", 0.2951, 0.0163, 0.8683], ["Sc", 0.8057, 0.079, 0.9216], ["O", 0.201, 0.7215, 0.8561], ["O", 0.3868, 0.6289, 0.7373], ["O", 0.1657, 0.0064, 0.6742], ["O", 0.9933, 0.997, 0.6307], ["O", 0.0438, 0.9754, 0.8105], ["O", 0.5067, 0.8178, 0.8075], ["N", 0.8851, 0.5805, 0.6709], ["Sc", 0.0619, 0.5302, 0.8575], ["Sc", 0.5443, 0.0274, 0.8037], ["Sc", 0.1505, 0.6774, 0.6565], ["N", 0.5507, 0.0012, 0.6325], ["Sc", 0.6517, 0.803, 0.8848], ["O", 0.8196, 0.9013, 0.7508], ["B", 0.5051, 0.7372, 0.7253], ["O", 0.6381, 0.7036, 0.7769], ["O", 0.6094, 0.8789, 0.9206], ["O", 0.6956, 0.9757, 0.6667], ["B", 0.4102, 0.8893, 0.7032], ["Sc", 0.2346, 0.082, 0.8318], ["O", 0.9161, 0.1488, 0.8239], ["N", 0.6648, 0.7921, 0.9622], ["Sc", 0.4889, 0.8229, 0.6557], ["O", 0.4611, 0.6252, 0.6743], ["B", 0.9971, 0.0866, 0.8856], ["B", 0.3719, 0.4047, 0.8161], ["Sc", 0.4743, 0.1951, 0.9285], ["Sc", 0.5875, 0.0915, 0.7401], ["Sc", 0.1245, 0.1674, 0.6515], ["B", 0.9608, 0.5753, 0.6959], ["N", 0.8009, 0.1443, 0.719], ["O", 0.1625, 0.419, 0.873], ["O", 0.2615, 0.3561, 0.6771], ["O", 0.5814, 0.5849, 0.8874], ["O", 0.0977, 0.9722, 0.969], ["Sc", 0.6435, 0.6483, 0.6512], ["Sc", 0.114, 0.1188, 0.9381], ["Sc", 0.2472, 0.0425, 0.7173], ["Sc", 0.4378, 0.6297, 0.7873], ["O", 0.4008, 0.4135, 0.7876]]}, "definitions": "The barrier for holes is the channel's valence edge less the insulator's, and that for electrons is the insulator's conduction edge less the channel's. By our own rule, the glass's valence edge passes over one filled level for every 20 anions, which in oxides usually puts it 0.2 to 0.7 eV under the highest, and with nitrogen can put it further. Its conduction edge passes over up to as many empty levels that are spread over fewer than ten atoms.", "run_times": ["r²SCAN and HSE06 on the channel's crystal (4 atoms): 11 s on 16 vCPUs (Intel Xeon).", "melt, quench and vibrations of the glass with PET-MAD, 6 runs (120 atoms): 2,252 to 2,642 s each on 4 vCPUs (AMD EPYC).", "r²SCAN relaxation of the glass in the DFT code, 6 runs (120 atoms): 533 to 1,695 s each on 16 vCPUs (AMD EPYC, Intel Xeon).", "levels of the glass in the DFT code, once with HSE06 and twice with dielectric-dependent PBE0, 6 runs (120 atoms): 348 to 788 s each on 16 vCPUs (Intel Xeon).", "melt and quench of the insulator on the channel with PET-MAD, 10 runs (305 atoms): 842 to 1,966 s each on 16 vCPUs (AMD EPYC, Intel Xeon).", "r²SCAN relaxation of the stack in the DFT code, 10 runs (395 atoms): 420 to 1,782 s each on 16 vCPUs (Intel Xeon)."]}